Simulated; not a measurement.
{"formula": "TiGeTe4", "space_group": "Cmc2_1", "property": "relaxed structure and formation energy", "method": {"name": "r²SCAN+rVV10", "program": "dft", "known_error": "On layered crystals in our tests, it missed measured formation enthalpies by 0.08 eV per atom and volumes by 1.9% on average. Its competing phases and elements may have used any of our builds. Put on one zero, their energies agreed within 0.13 meV per atom in nine of ten, but about one magnetic run in fifty ended in another state."}, "notes": ["A learned potential took the relaxation's first steps, and DFT finished it. No distortion of lower symmetry was looked for, except any that an order of spins or orbitals brings, so the crystal may be unstable against one.", "The values with spin–orbit coupling rest on a further run, with no atom moved. All the others leave it out.", "The hull is built from a list of measured and predicted phases of these elements, in the same method. Most of those were relaxed by a learned potential and then loosely by DFT, which in a few left the potential's cell as it was.", "In our tests the cohesive energies of 22 transition metals missed by 0.4 eV per atom on average, and a compound carries its elements' errors in proportion.", "A label such as Te1 counts that element's sites, in the structure's order.", "The formation energy is relative to ω-Ti (lower in r²SCAN+rVV10 than its usual form), diamond Ge and trigonal Te.", "Our list of phases has no other structure of this formula, so none was compared."], "caution": "Some of these results are doubtful; see the notes after them.", "values": {"formation_energy_eV_per_atom": -0.436, "energy_above_hull_meV_per_atom": 8, "cohesive_energy_eV_per_atom": 3.6, "band_gap_eV": 0.32, "gap_is_direct": false, "least_direct_gap_eV": 0.45, "density_g_per_cm3": 6.17, "volume_Å3_per_atom": 28.29, "magnetic_order": "none", "formation_energy_with_spin_orbit_eV_per_atom": -0.43, "band_gap_with_spin_orbit_eV": 0.23, "least_direct_gap_with_spin_orbit_eV": 0.33, "dimensions_of_bonding": 2, "is_polar": true, "nearest_neighbours_Å": {"Ge–Te": 2.67, "Te–Te": 2.71, "Ti–Ge": 2.72}, "neighbours": {"Ti": "1 Ge at 2.72 Å and 7 Te at 2.86 to 3.01 Å", "Ge": "7 Te (3 at 2.67 to 2.70 and 4 at 3.28 to 3.43 Å) and 1 Ti at 2.72 Å", "Te1": "2 Ge at 2.67 Å (94° apart) and 1 Ti at 3.01 Å", "Te2": "3 Ge (1 at 2.70 and 2 at 3.43 Å) and 2 Ti at 2.86 Å", "Te3": "1 Te at 2.71 Å, 2 Ti at 2.91 Å and 2 Ge at 3.28 Å", "Te4": "1 Te at 2.71 Å and 2 Ti at 2.88 Å"}, "shortest_distances_of_other_pairs_Å": {"Ti–Ti": 3.91, "Ge–Ge": 3.91}, "lowest_mixture_of_other_formulas": [{"formula": "TiGeTe6", "space_group": "C2/m", "share_of_atoms": 0.444, "formation_energy_eV_per_atom": -0.341, "structure_is_from": "the Materials Project"}, {"formula": "TiTe2", "space_group": "P-3m1", "share_of_atoms": 0.333, "formation_energy_eV_per_atom": -0.83, "structure_is_from": "the Materials Project"}, {"formula": "GeTe", "space_group": "R-3m", "share_of_atoms": 0.222, "formation_energy_eV_per_atom": -0.069, "structure_is_from": "Alexandria"}], "energy_above_that_mixture_meV_per_atom": 8}, "structure": {"cell": {"a": 3.906, "b": 16.006, "c": 10.859}, "sites": [["Ti", "4a", 0, 0.1544, 0], ["Ge", "4a", 0, 0.2696, 0.1838], ["Te", "4a", 0, 0.1206, 0.7272], ["Te", "4a", 0, 0.2254, 0.4241], ["Te", "4a", 0, 0.3952, 0.6853], ["Te", "4a", 0, 0.4754, 0.4659]], "relaxed_in": "r²SCAN+rVV10", "before_relaxation": {"source": "a calculated one, made by putting other elements into a structure from the Materials Project or the Crystallography Open Database and relaxing it with the learned potential PET-OMat", "space_group": "Cmc2_1", "cell": {"a": 3.931, "b": 16.497, "c": 10.893}, "sites": [["Ti", "4a", 0, 0.1543, 0], ["Ge", "4a", 0, 0.268, 0.1849], ["Te", "4a", 0, 0.1231, 0.7323], ["Te", "4a", 0, 0.2265, 0.4274], ["Te", "4a", 0, 0.3934, 0.6867], ["Te", "4a", 0, 0.471, 0.4642]]}}, "notes_on_the_results": {"notes": ["With a gap as narrow as this crystal's, r²SCAN+rVV10 can put the wrong valley lowest, as it does in Ge.", "Through its 7 Te, Ti shares faces with 2 Ti and 1 Ge, and edges with 4 Ge. Through its 7 Te, Ge shares faces with 1 Ti and 2 Ge, edges with 4 Ti, and corners with 4 Ge.", "The strongest bonds, judged by their lengths, form layers, and the shortest contact between those is Te–Te at 3.68 Å.", "The relaxed crystal is itself among the listed phases, one built by analogy with a form of HfGeTe₄.", "No moments survive from a start with parallel spins.", "The band gap is indirect, from the zone-boundary point k = (0, 1, 0) to the zone-boundary point k = (0, 0, 0.5). The least direct gap lies at the zone-boundary point k = (0, 1, 0). Here k is in the reciprocal axes of the conventional cell.", "Spin–orbit coupling changes the gap by at most a third, and on average narrows the direct gaps by under a third of the least one, so the bands are taken not to be inverted by it.", "In r²SCAN+rVV10, a gap as narrow as this crystal's is often half the real one, or less."]}, "run_times": {"relaxation_and_ground_state": ["r²SCAN+rVV10 single point, 3 runs (12 atoms): from 20 s (40 k-points) to 48 s (160 k-points) on 4 vCPUs (AMD EPYC), summing to 1.7 min.", "r²SCAN+rVV10 relaxation, 2 runs (12 atoms): 19 s (120 k-points, 2 steps) and 21 s (81 k-points, 8 steps) on 16 vCPUs (AMD EPYC).", "r²SCAN+rVV10 single point with band energies (12 atoms, 80 k-points, bands at 100 k-points): 25 s on 16 vCPUs (AMD EPYC).", "r²SCAN+rVV10 single point with band energies, 2 runs (12 atoms, 80 k-points): 25 s (bands at 7 k-points) and 37 s (bands at 18 k-points) on 4 vCPUs (AMD EPYC).", "r²SCAN+rVV10+SOC single point with band energies, 2 runs (12 atoms, 40 k-points): 34 s (bands at 12 k-points) and 41 s (with a search for the band edges over many further k-points) on 16 vCPUs (AMD EPYC).", "Together these used 48 vCPU-minutes."]}}